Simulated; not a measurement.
{"formula": "Hf2ZrAu4Sn4", "space_group": "I-42m", "property": "spin–orbit splittings at the band edges", "method": {"name": "r²SCAN with spin–orbit coupling", "program": "dft", "known_error": "In our tests on 11 semiconductors with no atom heavier than tellurium, r²SCAN's split-off energies were typically 5% under the measured ones (in Carrier and Wei, arXiv:cond-mat/0403409), while its gaps are usually too narrow, and its spin splittings have had only one test against measurement (Sakano et al., arXiv:1205.3005)."}, "notes": ["The bands, and so the gap, were made self-consistent with spin–orbit coupling, with no atom moved.", "Coordinates of k are in the reciprocal axes of the conventional cell.", "The remaining notes are on the crystal's structure and ground state.", "In an intermetallic compound, boride, carbide or silicide of a transition metal, the gap in r²SCAN can be too wide as well as too narrow."], "values": {"r²SCAN_gap_without_the_coupling_eV": 0.52, "r²SCAN_gap_with_the_coupling_eV": 0.54, "valence_top_at": "near k = (0.5, 0.49, 0.01)", "conduction_bottom_at": "near k = (0.04, 0.04, 1)", "valence_spin_splitting_meV": 6, "valence_spin_splitting_coefficient_α_eV_Å": 0.35, "conduction_spin_splitting_meV": 15, "conduction_spin_splitting_coefficient_α_eV_Å": 0.21}, "structure": {"cell": {"a": 6.439, "c": 12.78}, "sites": [["Hf", "4d", 0, 0.5, 0.25], ["Zr", "2a", 0, 0, 0], ["Au", "8i", 0.2393, 0.2393, 0.129], ["Sn", "4c", 0, 0.5, 0], ["Sn", "4e", 0, 0, 0.2655]], "relaxed_in": "r²SCAN", "starting_structure": "a calculated one from the Open Quantum Materials Database"}, "ground_state": {"method": "r²SCAN", "program": "dft", "energy_above_hull_meV_per_atom": 2, "magnetic_order": "none"}, "notes_on_the_results": {"notes": ["Without the coupling, neither edge is a threefold level that lies clear of the other bands, so no split-off energy is given.", "Spins at the valence edge: the band's two branches lie 6.2 meV apart. The edge lies 0.011 Å⁻¹ from the zone-boundary point k = (0.5, 0.5, 0), where time reversal makes them meet, and 1.6 meV higher than the band there. Near that point they part by 2αk, with a linear coefficient α of 0.35 eV Å along [1 1 0], 0.26 along [1 −1 0], and next to nothing at right angles to both. The spins turn the opposite way to k as k goes round the point, in Dresselhaus's pattern. Their component along any one axis makes up at most 65% of their squared length, with each direction of k weighted by its splitting squared. The points that are equivalent to it, or nearly, have other axes, and over them all the share is 50%. Rashba's pattern makes up 2% of the spins' squared length, with the same weights.", "Spins at the conduction edge: the band's two branches lie 15 meV apart. The edge lies 0.058 Å⁻¹ from the zone-boundary point k = (0, 0, 1), where time reversal makes them meet, and 6.6 meV lower than the band there. Near that point they part by 2αk, with a linear coefficient α of 0.21 eV Å across [0 0 1] and next to nothing along it. The two branches carry next to no spin."]}, "run_times": {"this_property": ["r²SCAN+SOC single point with band energies (11 atoms, 75 k-points, with a search for the band edges over many further k-points): 76 s on 16 vCPUs (Intel Xeon)."]}}